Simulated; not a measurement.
{"formula": "Ba2Ge2Se5", "space_group": "Pnma", "property": "effective masses", "method": {"name": "r²SCAN+rVV10 without spin–orbit coupling or phonons, as the bare bands' conductivity masses, averaged over each edge's carriers at 300 K", "program": "The DFT code and BoltzTraP2 26.3.1", "known_error": "In our tests against HSE06 with spin–orbit coupling, r²SCAN's mean masses were 8% off for the electrons of 12 semiconductors and 13% off for the holes of nine, which were mostly too light."}, "notes": ["A carrier's mass is the harmonic mean over directions.", "The distance to the next band is the least at one k-point, among the states within 0.1 eV of the edge.", "Spin–orbit coupling splits a degenerate valence top, and can make the holes' density-of-states mass lighter.", "Coordinates of k are in the reciprocal axes of the conventional cell.", "The remaining notes are on the crystal's structure and ground state.", "The gap in r²SCAN+rVV10 is typically 20 to 30% too narrow, by our tests."], "values": {"electron_mass_mₑ": 0.67, "electron_masses_by_direction_mₑ": {"along b": 0.52, "along a": 0.77, "along c": 0.81}, "electron_density_of_states_mass_mₑ": 1.7, "effective_density_of_conduction_states_at_300_K_per_cm3": 5.6e+19, "conduction_bottom_at": "near k = (0.5, 0.39, 0)", "distance_to_the_next_conduction_band_eV": 0.0, "hole_mass_mₑ": 1.6, "hole_masses_by_direction_mₑ": {"along b": 0.76, "along a": 2.7, "along c": 7.2}, "hole_density_of_states_mass_mₑ": 3.6, "effective_density_of_valence_states_at_300_K_per_cm3": 1.7e+20, "valence_top_at": "zone-boundary point k = (0, 0.5, 0.5)", "distance_to_the_next_valence_band_eV": 0.0}, "structure": {"cell": {"a": 12.621, "b": 9.147, "c": 9.167}, "sites": [["Ba", "8d", 0.1771, 0.0052, 0.1221], ["Ge", "4c", 0.4021, 0.25, 0.319], ["Ge", "4c", 0.464, 0.25, 0.9729], ["Se", "4c", 0.0058, 0.25, 0.9709], ["Se", "4c", 0.2216, 0.25, 0.387], ["Se", "4c", 0.2822, 0.25, 0.8807], ["Se", "8d", 0.059, 0.543, 0.6742]], "relaxed_in": "r²SCAN+rVV10", "starting_structure": "a calculated one from the Materials Project"}, "ground_state": {"method": "r²SCAN+rVV10", "program": "dft", "energy_above_hull_meV_per_atom": 0, "magnetic_order": "none"}, "notes_on_the_results": {"notes": ["Two bands meet at the conduction bottom.", "Two bands meet at the valence top."]}, "run_times": {"this_property": ["r²SCAN+rVV10 single point with band energies, 7 runs (36 atoms, 8 k-points): from 15 s (bands at 2 k-points) to 3.8 min (bands at 320 k-points) on 16 vCPUs (AMD EPYC), summing to 15 min.", "BoltzTraP2, band interpolation and Boltzmann transport (36 atoms, 8 bands, 617 irreducible k-points): 6 s on 4 vCPUs (AMD EPYC).", "Together these used 4.1 vCPU-hours."]}}